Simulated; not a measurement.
{"formula": "C8H22MnSi2", "space_group": "P-1", "property": "refractive index and optical absorption", "method": {"name": "r²SCAN+rVV10 by independent particles, moved to HSE06's gap, without excitons, local fields, phonons or spin–orbit coupling", "program": "dft", "known_error": "We have no test on magnets, and in our tests on 54 other crystals with direct gaps over 1.2 eV, it missed the refractive index measured below the gap by 3% on average."}, "notes": ["In a magnet one shift for all transitions is crude, and those within an ion's own shell, which colour many such crystals, are missing. Local fields would lower the index and the absorption most for light polarised perpendicular to its chains.", "The onsets share the error of HSE06's gap. In our tests on 44 magnetic insulators of 3d metals, HSE06 missed the measured gap, mostly an edge of absorption, by 0.7 eV on average, and was usually too wide.", "The remaining notes are on the crystal's structure and ground state.", "Without a U, the gap in r²SCAN+rVV10 of a compound with moments on an open d shell can be several times too narrow.", "r²SCAN+rVV10 can choose the wrong magnetic order, or give one to a crystal that really has none."], "values": {"refractive_index_at_long_wavelengths": 1.66, "electronic_permittivity": 2.77, "refractive_index_at_589_nm": 1.69, "refractive_index_at_589_nm_by_polarisation": {"at 5° from b": 1.67, "at 29° from c": 1.68, "at 14° from a": 1.71}, "birefringence_at_long_wavelengths": 0.033, "birefringence_at_589_nm": 0.04, "abbe_number": 39, "onset_of_direct_absorption_at_1_per_μm_eV": 4.68, "onset_above_band_gap_eV": 0.02, "onset_of_direct_absorption_at_10_per_μm_eV": 4.69, "direct_absorption_at_589_nm_per_μm": 0, "efficiency_of_an_ideal_solar_cell_0.5_μm_thick_by_direct_absorption_percent": 0.0}, "structure": {"cell": {"a": 5.555, "b": 10.14, "c": 10.914, "alpha": 106.69, "beta": 101.99, "gamma": 91.19}, "sites": [["Mn", "2i", 0.2487, 0.4788, 0.4992], ["Si", "2i", 0.0421, 0.2132, 0.2344], ["Si", "2i", 0.4356, 0.3197, 0.724], ["C", "2i", 0.0622, 0.6595, 0.6272], ["C", "2i", 0.1911, 0.2965, 0.1327], ["C", "2i", 0.2324, 0.1555, 0.6365], ["C", "2i", 0.231, 0.9032, 0.8784], ["C", "2i", 0.268, 0.101, 0.2984], ["C", "2i", 0.262, 0.442, 0.8302], ["C", "2i", 0.297, 0.7214, 0.1607], ["C", "2i", 0.4508, 0.6048, 0.3946], ["H", "2i", 0.0674, 0.1691, 0.5683], ["H", "2i", 0.0838, 0.3753, 0.1027], ["H", "2i", 0.0833, 0.4574, 0.7745], ["H", "2i", 0.1278, 0.7295, 0.578], ["H", "2i", 0.1712, 0.1156, 0.709], ["H", "2i", 0.1796, 0.97, 0.9655], ["H", "2i", 0.2314, 0.6292, 0.6834], ["H", "2i", 0.1944, 0.05, 0.36], ["H", "2i", 0.2096, 0.2178, 0.0433], ["H", "2i", 0.2277, 0.3992, 0.9068], ["H", "2i", 0.1925, 0.6262, 0.0946], ["H", "2i", 0.1698, 0.7843, 0.2116], ["H", "2i", 0.3069, 0.9694, 0.8299], ["H", "2i", 0.3326, 0.076, 0.5818], ["H", "2i", 0.3077, 0.0205, 0.2159], ["H", "2i", 0.286, 0.54, 0.3272], ["H", "2i", 0.3803, 0.8447, 0.9119], ["H", "2i", 0.3758, 0.344, 0.1855], ["H", "2i", 0.3647, 0.543, 0.879], ["H", "2i", 0.3799, 0.6956, 0.4552], ["H", "2i", 0.3624, 0.7771, 0.1], ["H", "2i", 0.4434, 0.1587, 0.3552]], "relaxed_in": "r²SCAN+rVV10", "starting_structure": "a measured one from the Crystallography Open Database"}, "ground_state": {"method": "r²SCAN+rVV10", "program": "dft", "energy_above_hull_meV_per_atom": 85, "magnetic_order": "antiferromagnetic"}, "notes_on_the_results": {"notes": ["Every transition is moved up by 1.47 eV, which makes the least direct gap 4.68 eV, as in HSE06. That is also its band gap, to within 0.02 eV.", "The transition across r²SCAN+rVV10's least direct gap, at Γ, is weak: its Kane energy 2|p|²/m is 0.49 eV, as a mean over polarisations. No transition at that point up to 3.0 eV higher has a mean Kane energy of 1 eV. But absorption is strong just above that gap, so the transition across the least direct gap doesn't describe the edge.", "Some polarisation reaches 1 per μm at 4.68 eV, and at 5.05 eV all of them do, a spread of 0.36 eV. The first polarisation lies at 3° from a and the last nearly perpendicular to the ab plane, 89° apart.", "Up to 12 eV, the mean ε₂, smoothed, has peaks of 1.1 at 5.2 eV and 0.94 at 6.2 eV.", "The remaining notes are on the crystal's structure and ground state.", "Its volume ends 8% smaller than in the measured structure from which it began. The calculation leaves out thermal and zero-point expansion."]}, "run_times": {"this_property": ["HSE06 single point with band energies (66 atoms, 12 k-points, bands at 4 k-points, spin-polarised): 71 s on 32 vCPUs (AMD EPYC).", "r²SCAN+rVV10 single point with independent-particle optics, 2 runs (66 atoms, 72 k-points, spin-polarised): 2.7 min (1 k-point for the optics, 99 empty bands) and 48 min (158 empty bands) on 16 vCPUs (AMD EPYC).", "Together these used 14 vCPU-hours."]}}